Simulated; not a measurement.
{"material": "amorphous SiO₂/largely crystalline HfO₂ with an oxide layer of 75% Y and 25% Gd", "family": "dipole layers between amorphous silica and largely crystalline hafnia", "design": {"dopant": "Y", "codopant": "Gd", "share": 25}, "added_cations_1e14_per_cm2": {"Gd": 1.81, "Y": 5.44}, "method": "Learned potentials made this structure. NEP89 quenched the two films, and PET-MAD relaxed them, and then, with every mass set to 25 u, melted the middle of the stack at 5000 K, held it at 3200 K for 4.5 ps, cooled it to 1400 K in 9 ps and then to 100 K, and relaxed it. r²SCAN in VASP at 420 eV (PAW, Γ point, dipole correction) then relaxed it for up to 12 steps, towards 0.12 eV/Å. Atoms tagged 0 stayed where the potentials put them, and those tagged 2 moved as one body. A threshold shift is the vacuum step of a blank, which is the same stack with a layer of HfO₂, less this stack's. The learned potential is poor for open 4f shells, so it melted Y in place of Gd, and only the DFT relaxation tells the two apart. There Gd is trivalent, with its 4f electrons held in the core, so their levels are left out of the gap. Our DFT code has no PAW file of Eu, Gd or Yb with 4f in the core, so VASP calculated these cells. The undoped ones are our DFT code's.", "check_against_measurements": "This method missed its check: for six elements, differences between mean shifts were 0.32 V off, where 0.25 was allowed and predicting no change gives 0.44. That supports a large change's direction, and not its size. The other quantities are unchecked. Measured with Gd alone, in other stacks: about −0.35 V from a cap of unknown dose, though +0.11 V without the gate's silicon overlayer (Caraveo-Frescas et al., Applied Physics Letters, 2012). Measured with Y alone, in other stacks: −0.14 V for 0.1 nm of its oxide, and −0.22 V for 0.7 nm (Zheng et al., IEEE Transactions on Electron Devices, 2022).", "limits": "There is no silicon channel, gate metal or fixed charge, and the layer was put at the interface by hand. The potentials have no explicit long-range electrostatics. PET-MAD's energies favour large dipoles more than r²SCAN's do, so it probably exaggerates differences between layers. The slab's free faces can set its gap. The melt's height is fixed by an assumed volume for each oxide, which the added thickness mostly repeats.", "note": "This is one small glass. Its step scatters from glass to glass by 0.6 to 1.2 V, depending on the layer, so only the mean of many is a prediction. A state's shares are of its weight inside VASP's PAW spheres, and another division would give other shares.", "zero_of_the_shifts": "The blank only adds HfO₂ to HfO₂, which should shift nothing, yet its vacuum step lies 0.26 ± 0.05 V from that of the stack with no layer, for an unknown cause. So the zero of these shifts is unsure by about that much, and those from the blank were mostly more negative than the measured ones.", "threshold_shift_of_all_cells_V": {"mean": -0.417, "standard_error": 0.066, "cells": 128, "mean_from_the_stack_with_no_layer": -0.152}, "r2SCAN": {"vacuum_step_hafnia_less_silica_eV": -2.861, "slab_gap_eV": 3.469, "highest_filled_state_shares": {"O": 0.94, "Si": 0.0, "Hf": 0.0, "Y": 0.05, "Gd": 0.0}, "lowest_empty_state_shares": {"O": 0.14, "Si": 0.0, "Hf": 0.86, "Y": 0.0, "Gd": 0.0}, "threshold_shift_V": 0.917, "largest_force_left_eV_per_angstrom": 0.195, "dopants": {"Gd": {"effective_coordination_number": 5.29, "oxygen_bond_angstrom": 2.28, "share_of_its_oxygens_on_Si": 0.78, "share_of_its_oxygens_on_Hf": 0.22}, "Y": {"effective_coordination_number": 5.21, "oxygen_bond_angstrom": 2.264, "share_of_its_oxygens_on_Si": 0.59, "share_of_its_oxygens_on_Hf": 0.41}}, "Si_O_Si_bridges": 39, "oxygens_on_one_Si": 18, "O_O_bonds": 0}, "structure_from_the_learned_potentials": {"cell_angstrom": [10.5, 10.5, 29.0], "elements": "O O O O O Si Si O Si Si Si Si O O O O O O Si O O O Si O Si Si O Si Si O O O O O O Si O O O O Si O O O O Si Si Si O O O Si Si Si O O O O O O O Si O O O Si O O Si Si O O Hf Hf O Hf Hf O Hf O O O O O Hf O O O O Hf O O Hf Hf Hf Hf Hf O Hf O O Hf Hf O O O O O O O O Hf O O Hf O Hf O O O O O Hf O O Hf O O O O O Hf O O O O Hf O Hf O O O Hf O Y O O O O Y Y Y O O O Gd O Gd O O O Y Y O", "tags": "11100010101011010011110001001100010111001110101101010011110111000111000021212112221112111112212111112221211122222222222121111112212221112112122211111111111111111111", "positions_angstrom": [[7.701, 0.332, 10.138], [1.338, 7.784, 9.663], [5.652, 8.102, 12.193], [3.056, 2.138, 5.153], [9.836, 2.84, 7.445], [6.588, 8.017, 8.402], [9.453, 6.254, 12.333], [6.633, 6.939, 7.198], [2.804, 8.236, 9.187], [5.746, 5.693, 6.71], [5.012, 2.587, 11.142], [9.728, 3.36, 5.891], [7.796, 6.508, 12.348], [5.453, 3.408, 15.071], [7.892, 8.933, 8.248], [10.039, 9.786, 10.148], [4.562, 0.267, 6.32], [6.863, 2.815, 7.385], [7.032, 7.857, 13.022], [1.903, 0.246, 11.413], [6.153, 3.06, 12.195], [6.301, 7.312, 9.814], [1.737, 2.535, 5.986], [1.404, 1.349, 7.062], [3.181, 6.99, 6.566], [0.852, 6.246, 9.895], [0.522, 5.616, 8.394], [4.098, 9.515, 7.186], [8.676, 10.394, 15.36], [3.441, 9.921, 13.419], [2.936, 9.624, 8.338], [5.341, 8.984, 8.076], [10.031, 4.957, 6.016], [9.045, 0.882, 16.647], [1.696, 6.51, 6.164], [0.818, 3.991, 16.461], [4.678, 5.865, 11.276], [2.018, 5.508, 10.832], [3.284, 7.019, 8.2], [5.412, 4.876, 8.071], [3.171, 0.632, 12.409], [0.542, 1.626, 9.585], [9.645, 4.683, 12.792], [1.871, 3.975, 6.755], [3.651, 3.485, 11.055], [6.883, 3.196, 5.791], [9.365, 4.179, 14.296], [0.396, 0.534, 10.811], [3.531, 8.483, 6.064], [4.508, 1.083, 11.565], [0.426, 2.668, 5.03], [3.336, 4.96, 11.621], [5.512, 3.273, 8.185], [0.095, 1.511, 8.018], [10.012, 6.305, 10.805], [7.877, 9.185, 12.924], [10.058, 1.08, 12.105], [10.413, 4.864, 15.393], [6.562, 4.777, 5.661], [3.802, 8.24, 10.449], [7.526, 0.77, 14.603], [8.711, 10.082, 9.142], [9.449, 0.382, 7.92], [4.343, 6.039, 5.985], [8.344, 2.953, 5.183], [5.094, 7.396, 10.884], [5.623, 2.663, 9.654], [3.504, 4.86, 13.255], [0.892, 5.282, 6.856], [4.426, 1.811, 5.944], [4.299, 2.592, 7.367], [5.72, 2.302, 5.095], [7.335, 1.797, 23.54], [0.218, 2.966, 19.811], [2.082, 0.654, 23.959], [0.386, 8.004, 19.801], [3.834, 1.804, 23.539], [7.484, 9.588, 18.43], [9.258, 0.225, 18.541], [2.079, 5.907, 23.967], [0.332, 3.057, 21.96], [9.082, 8.347, 23.908], [3.896, 6.221, 19.07], [2.035, 9.518, 20.247], [3.994, 2.753, 19.787], [5.587, 0.653, 23.962], [5.607, 4.239, 20.247], [4.716, 6.304, 16.657], [3.678, 0.936, 18.764], [7.255, 2.899, 19.714], [8.934, 1.732, 19.84], [0.33, 5.582, 22.152], [3.83, 7.057, 23.537], [2.021, 10.413, 18.135], [9.083, 9.715, 22.43], [5.422, 5.222, 18.247], [7.457, 8.229, 19.892], [5.704, 1.614, 20.16], [9.132, 5.591, 18.313], [9.118, 4.252, 20.205], [9.08, 5.905, 23.97], [0.332, 1.8, 23.54], [5.584, 9.718, 22.434], [6.865, 1.679, 17.96], [5.582, 5.909, 23.966], [3.032, 8.548, 18.062], [9.103, 6.955, 19.805], [2.1, 3.583, 20.144], [7.335, 0.332, 22.142], [5.582, 3.096, 23.914], [9.083, 3.092, 23.922], [2.081, 9.721, 22.43], [2.079, 8.348, 23.903], [0.331, 8.308, 21.95], [7.333, 7.054, 23.539], [0.331, 0.335, 22.144], [9.082, 4.464, 22.447], [7.342, 3.055, 21.961], [5.578, 8.35, 23.909], [5.279, 9.636, 16.798], [3.833, 8.309, 21.95], [8.64, 6.59, 16.746], [2.607, 6.594, 17.318], [7.404, 4.27, 18.086], [5.5, 9.187, 20.128], [5.643, 0.174, 18.51], [0.613, 6.576, 18.083], [7.337, 8.304, 21.952], [3.831, 5.582, 22.154], [8.28, 8.942, 15.878], [3.836, 0.335, 22.146], [5.582, 4.47, 22.444], [2.084, 3.095, 23.914], [1.342, 2.638, 15.795], [10.455, 3.913, 17.868], [10.111, 9.989, 14.686], [0.33, 7.056, 23.536], [6.435, 7.196, 14.398], [3.526, 7.962, 19.972], [9.081, 0.648, 23.96], [9.179, 9.456, 20.318], [7.334, 5.581, 22.153], [2.079, 4.468, 22.443], [3.834, 3.057, 21.957], [10.226, 7.726, 15.51], [1.917, 6.943, 20.41], [9.466, 2.594, 14.45], [10.092, 7.163, 13.47], [2.686, 1.888, 13.391], [7.86, 0.706, 12.238], [3.551, 9.187, 15.393], [6.068, 4.886, 13.511], [4.392, 3.534, 18.03], [2.207, 0.1, 16.194], [0.669, 1.301, 18.769], [3.345, 3.428, 14.924], [2.244, 4.758, 16.563], [0.703, 1.24, 14.219], [7.845, 4.497, 14.752], [2.033, 7.599, 15.714], [0.198, 9.301, 18.146], [7.327, 2.573, 15.92], [6.657, 7.754, 16.532], [6.674, 6.861, 18.689]]}, "structure_after_r2SCAN": {"cell_angstrom": [10.5, 10.5, 29.0], "elements": "O O O O O Si Si O Si Si Si Si O O O O O O Si O O O Si O Si Si O Si Si O O O O O O Si O O O O Si O O O O Si Si Si O O O Si Si Si O O O O O O O Si O O O Si O O Si Si O O Hf Hf O Hf Hf O Hf O O O O O Hf O O O O Hf O O Hf Hf Hf Hf Hf O Hf O O Hf Hf O O O O O O O O Hf O O Hf O Hf O O O O O Hf O O Hf O O O O O Hf O O O O Hf O Hf O O O Hf O Y O O O O Y Y Y O O O Gd O Gd O O O Y Y O", "tags": "11100010101011010011110001001100010111001110101101010011110111000111000021212112221112111112212111112221211122222222222121111112212221112112122211111111111111111111", "positions_angstrom": [[7.597, 0.371, 10.037], [1.226, 7.847, 9.552], [5.596, 8.359, 11.993], [3.056, 2.138, 5.153], [9.836, 2.84, 7.445], [6.588, 8.017, 8.402], [9.247, 6.281, 12.16], [6.633, 6.939, 7.198], [2.725, 8.236, 9.143], [5.746, 5.693, 6.71], [4.827, 2.632, 11.109], [9.728, 3.36, 5.891], [7.617, 6.614, 12.162], [5.262, 3.558, 15.108], [7.892, 8.933, 8.248], [9.932, 9.797, 10.165], [4.562, 0.267, 6.32], [6.863, 2.815, 7.385], [6.9, 7.959, 12.863], [1.638, 0.306, 11.607], [5.941, 3.039, 12.216], [6.176, 7.256, 9.761], [1.737, 2.535, 5.986], [1.404, 1.349, 7.062], [3.181, 6.99, 6.566], [0.748, 6.32, 9.852], [0.522, 5.616, 8.394], [4.098, 9.515, 7.186], [8.354, 10.351, 15.089], [3.378, 9.837, 13.285], [2.936, 9.624, 8.338], [5.341, 8.984, 8.076], [10.031, 4.957, 6.016], [8.717, 0.855, 16.396], [1.696, 6.51, 6.164], [0.421, 3.956, 16.267], [4.564, 5.968, 11.428], [1.885, 5.637, 10.856], [3.284, 7.019, 8.2], [5.412, 4.876, 8.071], [3.049, 0.637, 12.422], [0.525, 1.618, 9.586], [9.388, 4.68, 12.535], [1.871, 3.975, 6.755], [3.527, 3.608, 11.01], [6.883, 3.196, 5.791], [9.112, 4.157, 14.03], [0.221, 0.58, 10.818], [3.531, 8.483, 6.064], [4.27, 1.129, 11.45], [0.426, 2.668, 5.03], [3.175, 5.048, 11.646], [5.512, 3.273, 8.185], [0.095, 1.511, 8.018], [9.855, 6.394, 10.661], [7.778, 9.274, 12.89], [9.78, 1.198, 11.993], [10.153, 4.843, 15.129], [6.562, 4.777, 5.661], [3.646, 8.222, 10.449], [7.205, 0.785, 14.399], [8.658, 10.104, 9.112], [9.449, 0.382, 7.92], [4.343, 6.039, 5.985], [8.344, 2.953, 5.183], [4.988, 7.451, 10.84], [5.548, 2.693, 9.671], [3.276, 4.88, 13.269], [0.892, 5.282, 6.856], [4.426, 1.811, 5.944], [4.299, 2.592, 7.367], [5.72, 2.302, 5.095], [6.888, 1.661, 23.174], [-0.246, 2.904, 19.468], [1.635, 0.518, 23.594], [-0.054, 7.941, 19.429], [3.387, 1.668, 23.174], [7.047, 9.482, 18.139], [8.819, 0.163, 18.241], [1.632, 5.771, 23.602], [-0.116, 2.921, 21.595], [8.635, 8.211, 23.543], [3.693, 6.271, 18.739], [1.596, 9.422, 19.929], [3.545, 2.683, 19.428], [5.139, 0.517, 23.597], [5.152, 4.114, 19.876], [4.346, 6.239, 16.301], [3.252, 0.878, 18.43], [6.808, 2.794, 19.391], [8.502, 1.66, 19.533], [-0.118, 5.446, 21.787], [3.382, 6.921, 23.172], [1.589, 10.387, 17.795], [8.635, 9.579, 22.065], [5.026, 5.119, 17.799], [7.054, 8.109, 19.56], [5.246, 1.524, 19.832], [8.56, 5.548, 18.013], [8.629, 4.162, 19.904], [8.632, 5.769, 23.604], [-0.116, 1.664, 23.175], [5.136, 9.582, 22.069], [6.496, 1.558, 17.682], [5.134, 5.773, 23.601], [2.647, 8.57, 17.728], [8.702, 6.883, 19.531], [1.653, 3.509, 19.818], [6.887, 0.196, 21.776], [5.134, 2.96, 23.549], [8.636, 2.956, 23.557], [1.634, 9.585, 22.065], [1.631, 8.212, 23.538], [-0.116, 8.172, 21.585], [6.885, 6.918, 23.174], [-0.116, 0.199, 21.779], [8.634, 4.328, 22.082], [6.894, 2.919, 21.596], [5.131, 8.214, 23.544], [4.887, 9.572, 16.534], [3.385, 8.173, 21.585], [8.194, 6.499, 16.408], [2.076, 6.565, 17.207], [6.978, 4.13, 17.746], [5.072, 9.077, 19.795], [5.238, 0.105, 18.203], [0.059, 6.609, 17.682], [6.889, 8.168, 21.587], [3.384, 5.446, 21.788], [7.947, 8.939, 15.706], [3.388, 0.199, 21.781], [5.135, 4.334, 22.079], [1.636, 2.959, 23.549], [1.019, 2.58, 15.728], [9.94, 3.896, 17.601], [9.828, 9.956, 14.517], [-0.117, 6.92, 23.171], [6.185, 7.229, 14.158], [3.164, 7.97, 19.596], [8.633, 0.512, 23.595], [8.733, 9.363, 19.985], [6.887, 5.445, 21.788], [1.632, 4.332, 22.078], [3.386, 2.921, 21.592], [9.884, 7.68, 15.369], [1.535, 6.837, 19.764], [9.207, 2.576, 14.247], [9.892, 7.128, 13.334], [2.648, 1.851, 13.476], [7.589, 0.83, 12.106], [3.195, 8.999, 15.185], [5.784, 4.973, 13.447], [3.902, 3.47, 17.657], [1.818, -0.007, 15.882], [0.234, 1.24, 18.485], [3.135, 3.46, 15.014], [1.821, 4.728, 16.544], [0.503, 1.193, 14.056], [7.613, 4.5, 14.506], [1.65, 7.459, 15.535], [-0.218, 9.265, 17.834], [7.124, 2.59, 15.698], [6.3, 7.749, 16.266], [6.424, 6.647, 18.366]]}, "run_times": ["melt and quench of 2 cells with the learned potential PET-MAD, 64 runs (164 atoms): 2,762 to 4,802 s each on 4 vCPUs (AMD EPYC, Intel Xeon).", "r²SCAN relaxation in VASP, 128 runs (164 atoms): 996 to 7,577 s each on 16 vCPUs (AMD EPYC, Intel Xeon).", "HSE06 single point in VASP, 4 runs (164 atoms): 1,537 to 2,194 s each on 16 vCPUs (AMD EPYC, Intel Xeon)."]}